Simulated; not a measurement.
{"formula": "CdSbS2Cl", "space_group": "Pnma", "property": "point defect", "of": {"defect": "F on S's site", "site": ["S", "4c", 0.0516, 0.25, 0.6104]}, "method": {"name": "HSE06 supercell at one k-point, with the atoms held where r²SCAN left them after a search in PBEsol, and corrected for its size", "program": "VASP 6.6.1, with our DFT code for the band gap and the permittivities, and pydefect 0.10.1 for the correction"}, "notes": ["Charges from +1 to −1 were calculated, in a supercell of 60 atoms whose images lie 9.7 Å apart. There, at one mean-value k-point, away from Γ, VASP relaxed twelve defect structures with PBEsol, and then, with r²SCAN, the best at each charge that the defect held. A relaxation stops, often at its first step in the second functional, once it is predicted to gain under 4 meV more in the first or 8 meV in the second, and that gain is counted. One that runs out of steps may have up to 50 meV left. The size correction (after Kumagai and Oba) uses a static permittivity of 14 to 63 by axis. Of two sites it is on the one that is lowest at a charge of +1, by 0.16 eV in PBEsol. Its other charges were started only there, and on another site its levels may differ.", "Only the nearest neighbours are listed, so longer bonds may be left out.", "The remaining notes are on the crystal's structure and ground state.", "The gap in r²SCAN is typically 20 to 30% too narrow, by our tests."], "caution": "Some of these results are doubtful; see the notes after them.", "values": {"host_band_gap_eV": 2.41, "stable_charges": [1, -1], "transition_levels": [{"charges": "+1/-1", "above_valence_band_eV": 1.92, "below_conduction_band_eV": 0.49}]}, "structure": {"cell": {"a": 9.689, "b": 3.923, "c": 12.589}, "sites": [["Cd", "4c", -0.0029, 0.25, 0.2321], ["Sb", "4c", 0.316, 0.25, 0.9654], ["S", "4c", 0.0516, 0.25, 0.6104], ["S", "4c", 0.2392, 0.25, 0.3324], ["Cl", "4c", 0.431, 0.25, 0.6084]], "relaxed_in": "r²SCAN", "starting_structure": "a measured one from the Crystallography Open Database"}, "ground_state": {"method": "r²SCAN", "program": "our DFT code", "energy_above_hull_meV_per_atom": 0, "magnetic_order": "none"}, "notes_on_the_results": {"notes": ["VASP then ran HSE06 on four of the defect's structures and on the perfect cell, with the atoms held. Those are the states that were stable in r²SCAN or might become so, and the hybrid hasn't tested any other charge. The valence-band top is the perfect cell's highest level, moved by r²SCAN's step from its k-point to the true top, and the gap of 2.4 eV is HSE06's by our DFT code. These values leave out spin–orbit coupling, which narrows the ground state's gap by 0.06 eV.", "As the Fermi level rises through the gap, the defect's charge goes from +1 to −1. (+1/−1) lies 1.92 eV above the valence-band top and 0.49 eV below the conduction-band bottom. It takes more than one electron at once (negative U), and there the charge 0 lies 0.24 eV higher.", "Counting from the valence-band top, the study from r²SCAN's energies, in the same gap, has (+1/−1) at 1.91 eV.", "At a charge of +1, it has 3 Sb at 2.01 to 3.14 Å, where S had 3 Sb at 2.47 to 2.97 Å and 2 Cd at 2.83 Å (of which 2 Cd are now 3.11 Å away), and lies 0.5 Å off the site. At a charge of −1, it has 1 Sb at 2.21 Å and 2 Cd at 2.34 to 2.45 Å, where S had 3 Sb at 2.47 to 2.97 Å and 2 Cd at 2.83 Å (of which 2 Sb are now 3.37 to 3.79 Å away), and lies 0.9 Å off the site, and one Sb atom has moved 0.8 Å towards the defect's site.", "HSE06 often makes so wide a gap too narrow, by a few tenths of an eV or, in the widest, by over 2 eV, so levels may lie further from one edge or both than is given, and one just inside the true gap may be missed."], "on_the_method": {"known_error": "Twenty donors' levels were 0.13 eV from measured ones on average, but the eight deeper than 0.1 eV were 0.3 off and the worst 1.2."}}, "run_times": {"this_property": ["Our DFT code, r²SCAN single point, 2 runs (20 atoms): 15 s (20 k-points) and 27 s (84 k-points) on 4 vCPUs (AMD EPYC).", "Our DFT code, HSE06 single point with band energies (20 atoms, 24 k-points, bands at 3 k-points): 2.1 min on 32 vCPUs (AMD EPYC).", "Our DFT code, r²SCAN single point with band energies (20 atoms, 48 k-points, bands at 4 k-points): 20 s on 4 vCPUs (AMD EPYC).", "Our DFT code, r²SCAN DFPT Γ-point phonons, permittivity and Born charges with their ground state (20 atoms, 40 k-points, further k-points of its own for the field's response): 2.2 min on 16 vCPUs (AMD EPYC).", "pydefect, finite-size charge corrections, 21 runs: 2 to 4 s each on 4 vCPUs (AMD EPYC), summing to 53 s.", "Its runs, timed or not, include those on the perfect crystal, and the semilocal search for the defect's structures."]}}